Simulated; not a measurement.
{"formula": "Hf4NiCuP2", "space_group": "Pm", "property": "optical response and colour of a metal", "method": {"name": "r²SCAN", "program": "dft", "known_error": "In our tests on 21 metals, its reflectance near 633 nm missed the measured one by 4 percentage points in the median, but by 19 to 28 in copper, TiN and AuAl₂, and in an earlier test by 38 in VN."}, "notes": ["The spectrum is that of independent particles, without local fields or spin–orbit coupling. The free electrons' damping isn't calculated, but taken as 0.1 eV. The transitions between bands are smeared by 0.1 eV, and their lifetimes, which would smooth peaks and dips, are left out.", "A reflectance is a flat surface's at normal incidence, and the colour is that of its mirror reflection in daylight. They and ε are means over polarisations. The film is free-standing and has that mean ε, and the sunlight is AM1.5G. The sphere is far smaller than the wavelength, and a value for a range is a mean over photon energy.", "The lowest plasmon is taken as the first energy at which ε₁ rises through zero with an ε₂ under 2, or under 5 if that zero is sharp. The strongest peak of energy loss can lie far higher. Over 8 eV ε₁ often grazes zero, so the plasmon can be many eV wide, and another zero could have counted. Its energy hasn't been tested against measurement."], "structure": {"cell": {"a": 5.183, "b": 3.578, "c": 7.451, "beta": 109.71}, "sites": [["Hf", "1a", 0, 0, 0], ["Hf", "1a", 0.4965, 0, 0.4919], ["Hf", "1b", 0.0561, 0.5, 0.6367], ["Hf", "1b", 0.5623, 0.5, 0.1465], ["Ni", "1a", 0.9232, 0, 0.3568], ["Cu", "1b", 0.639, 0.5, 0.7817], ["P", "1a", 0.4143, 0, 0.8597], ["P", "1b", 0.1384, 0.5, 0.2798]], "relaxed_in": "r²SCAN", "starting_structure": "a calculated one from the Open Quantum Materials Database"}, "values": {"unscreened_plasma_energy_of_free_electrons_eV": 3.4, "least_unscreened_plasma_energy_over_polarisations_eV": 2.08, "polarisation_of_plasmon_and_onset": "in the direction in which the crystal conducts best", "lowest_plasmon_eV": 18.88, "interband_onset_eV": null, "reflectance_percent": {"450 nm": 41, "550 nm": 40, "633 nm": 43, "650 nm": 44}, "permittivity_at_633_nm": {"ε1": 3.6, "ε2": 13}, "interband_ε2": {"0.5 eV": 48, "0.75 eV": 39, "1 eV": 28, "1.25 eV": 20, "1.5 eV": 16, "2 eV": 13, "3 eV": 13, "5 eV": 10}, "colour_CIELAB": {"L*": 70, "a*": 2, "b*": 0, "C*": 2}, "sunlight_absorbed_by_an_opaque_piece_percent": 50, "daylight_through_a_10_nm_film_percent": 34, "width_of_hyperbolic_range_eV": 0.0, "absorption_of_a_small_sphere_in_water_um2_per_um3": {"400 to 700 nm": 14, "700 to 1350 nm": 7.2}, "mean_interband_ε2_from_800_to_2500_nm": 29}, "ground_state": {"method": "r²SCAN", "program": "dft", "energy_above_hull_meV_per_atom": 4, "magnetic_order": "none"}, "notes_on_the_results": {"notes": ["The free electrons' plasma energy is 3.40 eV (4.9 along b, 2.5 along a and 2.1 perpendicular to the ab plane). The plasmon is given for light polarised in the direction in which the crystal conducts best. That polarisation's ε₁ first rises through zero at 1.82 eV, but with an ε₂ of 12 that is too damped to count as a plasmon. The lowest zero that is sharp, or has little loss, is the plasmon at 18.88 eV.", "For light polarised in the direction in which the crystal conducts best, the ε₂ of the transitions between bands is already over 1 at 0.3 eV, the lowest energy that is looked at, so no onset is given. A clear window, in which it stays under 1 just above the plasmon, is looked for only where the plasmon lies under 5 eV.", "The absorption of a small sphere of it in water has no strong, clear peak between 0.5 and 5 eV, but rises to 41 μm² per μm³ by 5 eV. The sphere's plasmon needs ε₁ near −3.5 and a small ε₂.", "From 0.45 eV to 1.82 eV, ε₁ is negative for one polarisation and positive for another, and that is the widest of several such stretches. But to count as hyperbolic it has to be larger in size than ε₂ in both, and no such range is 0.05 eV wide. Within that stretch it comes nearest at 1.48 eV, where ε is −3.9 + 17i along b and 4.0 + 17i nearly perpendicular to the ab plane."]}, "run_times": {"this_property": ["r²SCAN single point with independent-particle optics (8 atoms, 420 k-points, 210-point k-mesh for the optics, 143 bands, k·p interpolation between the k-points): 2.7 min on 4 vCPUs (AMD EPYC)."]}}